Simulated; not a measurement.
{"formula": "C14H16O4Se", "space_group": "C2/c", "property": "band gap", "method": {"name": "HSE06, without phonons or spin–orbit coupling, but for the values that name the coupling", "program": "dft", "known_error": "In our tests on crystals of molecules or rare-gas atoms, HSE06's gap was 2 to 4.6 eV narrower than our G₀W₀'s and 3.8 narrower than one measured band gap, though 0.3 above one edge of absorption."}, "notes": ["HSE06's band edges were sought on its k-mesh, at points where the ground state's bands lie at or near their edges, and where its own levels pointed to a narrower gap. So a place that symmetry doesn't fix is usually taken from those bands, and is only rough.", "Coordinates of k are in the reciprocal axes of the conventional cell."], "structure": {"cell": {"a": 14.76, "b": 8.5, "c": 10.358, "beta": 112.37}, "sites": [["C", "8f", 0.047, 0.1788, 0.0241], ["C", "8f", 0.0469, 0.255, 0.5612], ["C", "8f", 0.0807, 0.2325, 0.6992], ["C", "8f", 0.1005, 0.3516, 0.4925], ["C", "8f", 0.1676, 0.3101, 0.8041], ["C", "8f", 0.1996, 0.4467, 0.7348], ["C", "8f", 0.2032, 0.3923, 0.5963], ["H", "8f", 0.0576, 0.4581, 0.4489], ["H", "8f", 0.1016, 0.2861, 0.4019], ["H", "8f", 0.1501, 0.3509, 0.892], ["H", "8f", 0.1478, 0.4556, 0.2169], ["H", "8f", 0.2276, 0.2255, 0.8479], ["H", "8f", 0.2372, 0.4806, 0.5525], ["H", "8f", 0.2286, 0.013, 0.1942], ["H", "8f", 0.2498, 0.2878, 0.616], ["O", "8f", 0.0865, 0.0957, 0.9509], ["O", "8f", 0.0853, 0.1917, 0.1509], ["Se", "4e", 0, 0.917, 0.25]], "relaxed_in": "r²SCAN+rVV10", "starting_structure": "a measured one from the Crystallography Open Database"}, "values": {"band_gap_eV": 4.76, "gap_type": "indirect", "valence_top_at": "zone-boundary point k = (0.5, 0.5, 0)", "conduction_bottom_at": "near k = (0.67, 0, 0.1)", "least_direct_gap_eV": 4.81, "least_direct_gap_at": "near k = (0.67, 0, 0.1)", "band_gap_with_spin_orbit_eV": 4.76}, "ground_state": {"method": "r²SCAN+rVV10", "program": "dft", "energy_above_hull_meV_per_atom": 190, "band_gap_eV": 3.77, "magnetic_order": "none"}, "notes_on_the_results": {"notes": ["Spin–orbit coupling doesn't change the gap in r²SCAN on this structure, and so is taken not to change HSE06's."]}, "run_times": {"this_property": ["HSE06 single point with band energies (70 atoms, 12 k-points, bands at 6 k-points): 83 s on 16 vCPUs (Intel Xeon).", "r²SCAN single point, 2 runs (70 atoms): 14 s (18 k-points) and 30 s (72 k-points) on 16 vCPUs (Intel Xeon).", "r²SCAN single point with band energies, 3 runs (70 atoms, 18 k-points): from 23 s (bands at 22 k-points) to 37 s (bands at 60 k-points) on 16 vCPUs (Intel Xeon), summing to 88 s.", "r²SCAN+SOC single point with band energies (70 atoms, 18 k-points, with a search for the band edges over many further k-points): 48 s on 16 vCPUs (Intel Xeon).", "Together these used 70 vCPU-minutes.", "Of these, the runs added for a study of the band edges with spin–orbit coupling (methods run: r²SCAN, r²SCAN+SOC) used 48 vCPU-minutes.", "A calculation may also rest on runs that weren't added for it."]}}